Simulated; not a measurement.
{"formula": "Bi3ScSe6", "space_group": "P2_1/m", "property": "Seebeck coefficient against doping and temperature", "of": {"carriers": "electrons"}, "method": {"name": "Boltzmann equation at a constant relaxation time, on HSE06's bands with spin–orbit coupling, as our own script fitted them to its levels and r²SCAN's", "program": "The DFT code and BoltzTraP2 26.3.1", "known_error": "In our tests on 16 doped crystals with gaps under 1 eV in r²SCAN, it missed 66 measured coefficients by 20 μV/K in the median, and nine in ten by under 70. Our checks add no k-points between the lines that a note describes, so a value can occasionally be off by several times what they show, above all where many bands cross near an edge, as in a supercell."}, "notes": ["The undoped values hang on the gap, and the coefficient above all on the assumption that electrons and holes have the same relaxation time. At 300 K they hold only for a perfect crystal, since a real one's defects can outnumber so few carriers.", "Each mass is that of one parabolic band with as many electrons and the same conductivity or Seebeck coefficient. Those are of the electrons alone, and count the undoped crystal's own among them. The Seebeck mass is null where no such band was found.", "The values without an axis are for grains of all orientations side by side. In so low a symmetry the axes are the conductivity's principal ones, which are found anew at each doping and temperature.", "While one sign of carrier conducts, the coefficient depends on how the relaxation time changes with energy, and not on its length. The second set of values has scattering in proportion to the density of states, which in doped crystals missed measurements by more, nearly always falling short, and sometimes had the wrong sign.", "The highest power factor is sought among the dopings of 10¹⁷ to 10²¹ per cm³ that give the coefficient the carriers' own sign, and leave the Fermi level within 0.5 eV of the gap.", "Doping only moves the Fermi level in the static crystal's bands, which is crude at 10²¹ per cm³. Phonon drag and polarons are left out, and whether the crystal can be so doped or so heated isn't calculated.", "The remaining notes are on the crystal's structure and ground state.", "The ground state's band edges weren't searched for again with spin–orbit coupling, so its gap with that may be too wide. The ground state's two gaps alone don't show whether spin–orbit coupling has inverted the bands.", "Without spin–orbit coupling, the gap in r²SCAN+rVV10 of a compound of Pb, Bi or Po can be far wider than the real one, as it is in PbTe and Bi₂Te₃.", "With spin–orbit coupling a gap in r²SCAN+rVV10 is usually too narrow, unless the bands are inverted, so it needn't be nearer the real one than the gap without."], "values": {"net_doping_per_cm3": [1e+18, 1e+19, 1e+20, 1e+21], "seebeck_coefficient_microvolt_per_K": {"300 K": [-459, -272, -116, -1], "600 K": [-500, -357, -168, -12], "900 K": [-184, -335, -200, -29]}, "seebeck_coefficient_with_scattering_by_density_of_states_microvolt_per_K": {"300 K": [-361, -176, -73, 10], "600 K": [-445, -289, -122, 19], "900 K": [-216, -300, -157, 10]}, "seebeck_coefficient_by_axis_microvolt_per_K": {"best conducting": {"300 K": [-464, -276, -117, 14], "600 K": [-534, -357, -164, 10], "900 K": [-371, -366, -192, -3]}, "second": {"300 K": [-469, -284, -128, -17], "600 K": [-497, -375, -186, -29], "900 K": [-66, -320, -220, -45]}, "third": {"300 K": [-412, -221, -70, -32], "600 K": [-262, -316, -146, -78], "900 K": [212, -143, -210, -108]}}, "conductivity_over_relaxation_time_1e18_per_ohm_m_s": {"300 K": [0.056, 0.54, 4.8, 17], "600 K": [0.05, 0.44, 4.0, 17], "900 K": [0.21, 0.42, 3.3, 16]}, "conductivity_over_relaxation_time_by_axis_1e18_per_ohm_m_s": {"best conducting": {"300 K": [0.12, 1.1, 10, 29], "600 K": [0.1, 0.94, 8.6, 28], "900 K": [0.34, 0.85, 6.9, 26]}, "second": {"300 K": [0.031, 0.3, 3.0, 18], "600 K": [0.032, 0.28, 2.7, 17], "900 K": [0.17, 0.3, 2.4, 15]}, "third": {"300 K": [0.02, 0.18, 1.0, 5.1], "600 K": [0.015, 0.11, 0.79, 5.1], "900 K": [0.11, 0.12, 0.68, 5.3]}}, "undoped_seebeck_coefficient_microvolt_per_K": {"300 K": -310, "600 K": -184, "900 K": -135}, "undoped_seebeck_coefficient_with_scattering_by_density_of_states_microvolt_per_K": {"300 K": -542, "600 K": -243, "900 K": -181}, "undoped_seebeck_coefficient_by_axis_microvolt_per_K": {"best conducting": {"300 K": -827, "600 K": -487, "900 K": -356}, "second": {"300 K": 540, "600 K": -70, "900 K": -5}, "third": {"300 K": -187, "600 K": 372, "900 K": 251}}, "undoped_conductivity_over_relaxation_time_1e18_per_ohm_m_s": {"300 K": 3e-05, "600 K": 0.019, "900 K": 0.2}, "undoped_conductivity_over_relaxation_time_by_axis_1e18_per_ohm_m_s": {"best conducting": {"300 K": 4.7e-05, "600 K": 0.031, "900 K": 0.31}, "second": {"300 K": 2.6e-05, "600 K": 0.014, "900 K": 0.17}, "third": {"300 K": 1.9e-05, "600 K": 0.014, "900 K": 0.12}}, "undoped_carriers_of_each_sign_per_cm3": {"300 K": 350000000000000.0, "600 K": 2.8e+17, "900 K": 3.6e+18}, "fermi_level_above_the_conduction_band_bottom_eV": {"300 K": [-0.06, 0.0, 0.09, 0.35], "600 K": [-0.2, -0.08, 0.06, 0.35], "900 K": [-0.25, -0.17, 0.01, 0.33]}, "conductivity_mass_in_electron_masses": {"300 K": [0.51, 0.52, 0.59, 1.6], "600 K": [0.63, 0.64, 0.7, 1.7], "900 K": [0.78, 0.78, 0.85, 1.8]}, "seebeck_mass_in_electron_masses": {"300 K": [0.77, 0.81, 0.93, null], "600 K": [0.81, 0.81, 0.78, 0.2], "900 K": [0.73, 0.73, 0.69, 0.32]}, "highest_power_factor_over_relaxation_time_1e10_W_per_m_K2_s": {"300 K": 6.7, "600 K": 11, "900 K": 13}, "doping_at_that_power_factor_per_cm3": {"300 K": 7e+19, "600 K": 9e+19, "900 K": 1e+20}, "seebeck_coefficient_at_that_power_factor_microvolt_per_K": {"300 K": -141, "600 K": -177, "900 K": -184}, "gap_of_these_bands_eV": 0.56}, "structure": {"cell": {"a": 11.998, "b": 4.002, "c": 11.853, "beta": 106.01}, "sites": [["Bi", "2e", 0.018, 0.25, 0.3062], ["Bi", "2e", 0.4102, 0.25, 0.8518], ["Bi", "2e", 0.6626, 0.25, 0.5791], ["Sc", "2e", 0.8193, 0.25, 0.9659], ["Se", "2e", 0.0402, 0.25, 0.9043], ["Se", "2e", 0.2102, 0.25, 0.2216], ["Se", "2e", 0.3768, 0.25, 0.0726], ["Se", "2e", 0.4082, 0.25, 0.5886], ["Se", "2e", 0.7534, 0.25, 0.1869], ["Se", "2e", 0.8786, 0.25, 0.5279]], "relaxed_in": "r²SCAN+rVV10", "starting_structure": "a calculated one from the Alexandria database"}, "ground_state": {"method": "r²SCAN+rVV10", "program": "dft", "energy_above_hull_meV_per_atom": 85, "magnetic_order": "none"}, "notes_on_the_results": {"notes": ["The bands are r²SCAN's, corrected by a fit to HSE06's own levels at 35 k-points. Near the edges the fit misses a point that is left out of it by about 4 meV, on average.", "The bands have a gap of 0.56 eV, against a gap of 0.37 eV in r²SCAN with spin–orbit coupling. HSE06 was made self-consistent on a thin k-mesh, which can widen a narrow gap by about 0.05 eV.", "Within 0.3 eV of their bottom, the conduction bands have minima at the zone-boundary point k = (0.5, 0, 0) (one valley). Here k is in the reciprocal axes of the conventional cell. Valleys with a barrier of under 15 meV between them count as one. Where two bands cross, the interpolation can make the crossing look like a valley.", "The sums count the calculated bands' states within 1.2 eV of the band edges, with BoltzTraP2's limit on the Fermi function's argument (fd._FD_XMAX) set to 60. For the second set, our script finds the mean squared velocity at each energy in bins of 0.005 meV, on up to eight randomly shifted k-meshes.", "BoltzTraP2 interpolated the bands from 1,549 k-points that symmetry leaves distinct, and misses further points near the edges by about 1 meV. The crystal's lattice planes lie up to 11.5 Å apart, so each k-point near a band edge was put on a line of 16 across the zone, at right angles to those planes. As a check, the sums were repeated with lines of half as many, and with a Fourier series that is smoother from one line to the next, each time with other random shifts. That changes the given tables of Seebeck coefficients and conductivities by 1% or less, with a coefficient's size taken as at least 86 μV/K and at most 500.", "The undoped crystal's own electrons and holes change the coefficient by 10 μV/K or more up to 10¹⁸ per cm³ at 600 K and up to 10¹⁹ at 900 K, and the second set's often at heavier doping and lower temperature too. Those values hang on the gap, and on giving electrons and holes the same relaxation time."]}, "run_times": {"this_property": ["r²SCAN single point, 2 runs (20 atoms): 25 s (18 k-points) and 33 s (80 k-points) on 4 vCPUs.", "r²SCAN single point with band energies, 3 runs (20 atoms, 18 k-points): from 30 s (bands at 31 k-points) to 63 s (bands at 44 k-points) on 4 vCPUs, summing to 2.1 min.", "r²SCAN+SOC single point with band energies, 36 runs (20 atoms, 18 k-points): from 31 s (bands at 5 k-points) to 8.7 min (bands at 49 k-points) on 16 vCPUs, summing to 1.7 h.", "Gaussian-process model of a hybrid's correction to the bands, 3 runs: 1 to 2 s each on 4 vCPUs (Intel Xeon), summing to 5 s.", "HSE06+SOC single point with band energies, 5 runs (20 atoms, 8 k-points, bands at 6 k-points, light settings): 4.1 to 9.7 min each on 32 vCPUs, summing to 35 min.", "BoltzTraP2, band interpolation and Boltzmann transport, 3 runs (20 atoms, 13 bands): from 16 s (785 irreducible k-points) to 33 s (1,549 irreducible k-points) on 4 vCPUs (Intel Xeon), summing to 77 s.", "BoltzTraP2, band interpolation and search for valleys (20 atoms, 13 bands, 151 irreducible k-points): 3 s on 4 vCPUs (Intel Xeon).", "Together these used 46 vCPU-hours."]}}